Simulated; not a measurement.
{"material": "amorphous SiO₂/largely crystalline HfO₂ with an oxide layer of 50% Bi and 50% Rb", "family": "dipole layers between amorphous silica and largely crystalline hafnia", "design": {"dopant": "Rb", "codopant": "Bi", "share": 50}, "added_cations_1e14_per_cm2": {"Bi": 3.63, "Rb": 3.63}, "method": "Learned potentials made this structure. NEP89 quenched the two films, and PET-MAD relaxed them, and then, with every mass set to 25 u, melted the middle of the stack at 5000 K, held it at 3200 K for 4.5 ps, cooled it to 1400 K in 9 ps and then to 100 K, and relaxed it. r²SCAN at 500 eV (PAW, Γ point, dipole correction) then relaxed it for up to 12 steps, towards 0.12 eV/Å. Atoms tagged 0 stayed where the potentials put them, and those tagged 2 moved as one body. The undoped stacks' and crystalline oxides' values were calculated beforehand in the DFT code, with the same PAW files. A threshold shift is the vacuum step of a blank, which is the same stack with a layer of HfO₂, less this stack's.", "check_against_measurements": "This method missed its check: for six elements, differences between mean shifts were 0.32 V off, where 0.25 was allowed and predicting no change gives 0.44. That supports a large change's direction, and not its size. The other quantities are unchecked. No measured shift was compared for Bi. No measured shift was compared for Rb.", "limits": "There is no silicon channel, gate metal or fixed charge, and the layer was put at the interface by hand. The potentials have no explicit long-range electrostatics. PET-MAD's energies favour large dipoles more than r²SCAN's do, so it probably exaggerates differences between layers. The slab's free faces can set its gap. The melt's height is fixed by an assumed volume for each oxide, which the added thickness mostly repeats.", "note": "This is one small glass. Its step scatters from glass to glass by 0.6 to 1.2 V, depending on the layer, so only the mean of many is a prediction. A state's shares are as the DFT code divides it among the atoms, and another division would give other shares.", "zero_of_the_shifts": "The blank only adds HfO₂ to HfO₂, which should shift nothing, yet its vacuum step lies 0.26 ± 0.05 V from that of the stack with no layer, for an unknown cause. So the zero of these shifts is unsure by about that much, and those from the blank were mostly more negative than the measured ones.", "threshold_shift_of_all_cells_V": {"mean": -1.422, "standard_error": 0.084, "cells": 125, "mean_from_the_stack_with_no_layer": -1.171}, "r2SCAN": {"vacuum_step_hafnia_less_silica_eV": 0.498, "slab_gap_eV": 2.682, "highest_filled_state_shares": {"O": 0.95, "Si": 0.0, "Hf": 0.04, "Rb": 0.0, "Bi": 0.0}, "lowest_empty_state_shares": {"O": 0.45, "Si": 0.02, "Hf": 0.05, "Rb": 0.01, "Bi": 0.47}, "threshold_shift_V": -1.88, "largest_force_left_eV_per_angstrom": 0.101, "dopants": {"Bi": {"effective_coordination_number": 3.46, "oxygen_bond_angstrom": 2.157, "share_of_its_oxygens_on_Si": 0.23, "share_of_its_oxygens_on_Hf": 0.69}, "Rb": {"effective_coordination_number": 6.2, "oxygen_bond_angstrom": 2.933, "share_of_its_oxygens_on_Si": 0.48, "share_of_its_oxygens_on_Hf": 0.48}}, "Si_O_Si_bridges": 47, "oxygens_on_one_Si": 3, "O_O_bonds": 0}, "structure_from_the_learned_potentials": {"cell_angstrom": [10.5, 10.5, 30.0], "elements": "O O O O O O O O Si O Si O O O Si O Si O O Si O Si O O Si Si Si O O O Si O O O Si O Si O O O Si O O O O O O O O Si Si Si Si O Si O O O O Si O O Si O Si O Si O O O Si Si Hf O O Hf Hf O O O O Hf O O O O O Hf O Hf O O O O Hf O O Hf O Hf O Hf O O O O O O Hf O O O O Hf Hf Hf O Hf O O Hf O O O Hf O Hf O O O Hf Hf O O Hf O Hf O O O Hf O Hf O O O Rb O Bi Rb O Bi Rb Bi Bi O O O Rb O", "tags": "0010101011011011001010000001111001010101011010001010001011110011101010112121222212122121111211212112121222112222121121221121221221221121111212111111111111111111", "positions_angstrom": [[5.346, 7.885, 5.737], [6.791, 5.822, 6.138], [8.054, 9.746, 10.328], [0.037, 2.566, 6.953], [6.478, 7.791, 10.065], [3.437, 4.273, 8.372], [8.769, 5.605, 12.355], [1.665, 0.792, 5.985], [4.022, 9.131, 11.663], [7.109, 1.681, 10.571], [1.586, 2.216, 6.747], [7.322, 4.829, 10.266], [0.667, 9.578, 10.451], [2.336, 8.826, 7.483], [8.046, 0.721, 9.677], [1.754, 3.528, 10.149], [7.77, 0.373, 6.586], [4.191, 5.452, 6.113], [7.505, 3.357, 12.505], [1.474, 7.513, 7.96], [5.28, 2.03, 12.473], [8.383, 5.905, 6.407], [7.542, 0.557, 8.181], [5.347, 9.317, 7.933], [9.937, 8.491, 6.197], [5.214, 8.133, 9.048], [2.143, 9.734, 6.122], [0.638, 4.392, 12.261], [4.612, 8.189, 12.911], [2.438, 8.4, 11.929], [10.44, 0.37, 11.1], [5.153, 6.782, 8.133], [8.458, 3.424, 8.272], [2.84, 2.811, 12.431], [2.932, 2.97, 9.187], [5.577, 9.88, 11.328], [5.375, 6.476, 6.536], [7.591, 8.681, 12.568], [8.534, 5.994, 8.032], [3.372, 0.198, 11.916], [9.028, 3.075, 6.774], [7.511, 0.806, 13.127], [9.876, 5.028, 10.035], [8.937, 9.77, 6.286], [0.281, 7.036, 11.648], [9.098, 7.178, 5.66], [3.725, 9.862, 5.681], [1.899, 6.135, 7.18], [9.6, 1.121, 9.923], [8.52, 4.809, 9.142], [6.879, 8.976, 11.105], [2.922, 4.879, 6.941], [5.168, 9.394, 6.305], [10.449, 7.977, 7.651], [8.405, 9.95, 13.275], [0.84, 8.941, 5.418], [4.012, 8.423, 10.088], [0.745, 1.632, 11.734], [9.772, 10.249, 12.45], [1.415, 3.092, 11.674], [6.382, 10.398, 5.872], [2.355, 1.893, 8.133], [1.26, 8.12, 10.889], [3.994, 2.232, 10.166], [6.852, 1.923, 12.155], [8.192, 1.866, 6.078], [3.892, 1.72, 11.735], [2.261, 3.598, 6.149], [1.649, 7.281, 9.542], [8.988, 4.465, 5.922], [10.17, 5.535, 11.555], [7.382, 4.87, 11.92], [3.947, 2.41, 24.157], [9.25, 7.529, 20.506], [2.658, 4.164, 24.527], [0.29, 7.732, 19.228], [1.281, 4.162, 23.057], [0.159, 9.413, 22.76], [7.939, 5.906, 22.566], [7.933, 9.408, 22.566], [1.546, 0.634, 20.85], [3.944, 9.41, 24.158], [6.78, 9.373, 18.931], [5.412, 5.912, 22.759], [5.098, 7.661, 24.578], [6.817, 4.136, 20.861], [2.685, 9.411, 22.574], [5.432, 0.606, 19.3], [6.811, 6.308, 18.813], [10.02, 5.687, 16.564], [9.479, 5.617, 18.503], [7.903, 7.659, 24.518], [6.768, 0.646, 20.936], [0.033, 7.752, 17.057], [1.28, 7.664, 23.059], [1.531, 5.538, 16.182], [2.652, 0.661, 24.529], [2.901, 9.434, 20.466], [1.516, 7.736, 20.901], [3.949, 5.91, 24.155], [3.944, 4.209, 20.254], [6.532, 4.162, 23.052], [9.489, 9.398, 18.865], [10.344, 7.663, 24.582], [5.1, 4.161, 24.58], [2.655, 7.664, 24.53], [1.508, 9.413, 18.938], [9.29, 4.196, 20.718], [9.192, 9.41, 24.15], [2.689, 5.914, 22.574], [0.162, 2.413, 22.761], [5.408, 9.413, 22.762], [6.924, 1.934, 18.72], [9.194, 2.412, 24.151], [7.992, 2.432, 20.399], [0.262, 0.631, 19.159], [5.095, 0.662, 24.582], [3.01, 2.415, 20.34], [7.902, 0.664, 24.515], [10.342, 0.662, 24.579], [8.155, 9.416, 20.443], [8.506, 6.662, 15.711], [7.905, 4.164, 24.528], [4.059, 7.604, 20.753], [6.525, 0.663, 23.05], [7.936, 2.42, 22.567], [5.485, 7.735, 19.325], [0.164, 5.914, 22.766], [10.346, 4.16, 24.581], [4.279, 9.409, 18.879], [1.279, 0.662, 23.057], [9.194, 5.91, 24.153], [6.764, 7.684, 20.96], [3.974, 6.481, 18.408], [6.528, 7.662, 23.049], [1.403, 5.908, 19.044], [2.936, 5.878, 20.424], [10.456, 0.793, 17.06], [9.278, 0.706, 20.566], [2.687, 2.409, 22.575], [7.973, 5.841, 20.379], [5.409, 2.413, 22.761], [0.252, 4.148, 19.423], [4.091, 0.648, 20.832], [4.088, 1.932, 18.648], [1.529, 4.189, 20.975], [1.172, 9.434, 14.522], [9.824, 3.738, 16.241], [5.931, 7.09, 14.126], [3.761, 5.699, 11.123], [8.819, 9.625, 14.773], [8.793, 2.024, 16.838], [2.14, 2.748, 16.288], [2.958, 7.005, 16.629], [8.578, 8.568, 16.7], [4.447, 6.21, 15.346], [6.114, 5.624, 12.561], [1.43, 2.482, 18.992], [5.474, 4.174, 17.86], [9.421, 2.568, 18.799]]}, "structure_after_r2SCAN": {"cell_angstrom": [10.5, 10.5, 30.0], "elements": "O O O O O O O O Si O Si O O O Si O Si O O Si O Si O O Si Si Si O O O Si O O O Si O Si O O O Si O O O O O O O O Si Si Si Si O Si O O O O Si O O Si O Si O Si O O O Si Si Hf O O Hf Hf O O O O Hf O O O O O Hf O Hf O O O O Hf O O Hf O Hf O Hf O O O O O O Hf O O O O Hf Hf Hf O Hf O O Hf O O O Hf O Hf O O O Hf Hf O O Hf O Hf O O O Hf O Hf O O O Rb O Bi Rb O Bi Rb Bi Bi O O O Rb O", "tags": "0010101011011011001010000001111001010101011010001010001011110011101010112121222212122121111211212112121222112222121121221121221221221121111212111111111111111111", "positions_angstrom": [[5.346, 7.885, 5.737], [6.791, 5.822, 6.138], [8.063, 9.794, 10.328], [0.037, 2.566, 6.953], [6.507, 7.825, 10.022], [3.437, 4.273, 8.372], [8.804, 5.613, 12.308], [1.665, 0.792, 5.985], [4.037, 9.153, 11.641], [7.108, 1.748, 10.524], [1.586, 2.216, 6.747], [7.331, 4.834, 10.249], [0.665, 9.576, 10.419], [2.336, 8.826, 7.483], [8.052, 0.76, 9.669], [1.733, 3.484, 10.138], [7.77, 0.373, 6.586], [4.191, 5.452, 6.113], [7.486, 3.402, 12.494], [1.474, 7.513, 7.96], [5.274, 2.07, 12.458], [8.383, 5.905, 6.407], [7.542, 0.557, 8.181], [5.347, 9.317, 7.933], [9.937, 8.491, 6.197], [5.214, 8.133, 9.048], [2.143, 9.734, 6.122], [0.646, 4.382, 12.234], [4.656, 8.253, 12.882], [2.445, 8.432, 11.919], [10.431, 0.357, 11.085], [5.153, 6.782, 8.133], [8.458, 3.424, 8.272], [2.821, 2.79, 12.424], [2.932, 2.97, 9.187], [5.578, 9.927, 11.253], [5.375, 6.476, 6.536], [7.571, 8.694, 12.52], [8.534, 5.994, 8.032], [3.383, 0.214, 11.893], [9.028, 3.075, 6.774], [7.508, 0.837, 13.037], [9.896, 5.02, 10.001], [8.937, 9.77, 6.286], [0.329, 7.017, 11.629], [9.098, 7.178, 5.66], [3.725, 9.862, 5.681], [1.899, 6.135, 7.18], [9.613, 1.139, 9.906], [8.52, 4.809, 9.142], [6.872, 9.01, 11.063], [2.922, 4.879, 6.941], [5.168, 9.394, 6.305], [10.449, 7.977, 7.651], [8.371, 9.97, 13.22], [0.84, 8.941, 5.418], [4.018, 8.421, 10.085], [0.718, 1.613, 11.753], [9.759, 10.224, 12.42], [1.396, 3.061, 11.66], [6.382, 10.398, 5.872], [2.355, 1.893, 8.133], [1.279, 8.131, 10.876], [4.003, 2.24, 10.154], [6.844, 1.975, 12.109], [8.192, 1.866, 6.078], [3.896, 1.729, 11.714], [2.261, 3.598, 6.149], [1.657, 7.287, 9.533], [8.988, 4.465, 5.922], [10.196, 5.532, 11.517], [7.406, 4.91, 11.894], [4.04, 2.517, 23.494], [9.346, 7.628, 19.799], [2.751, 4.27, 23.864], [0.412, 7.861, 18.583], [1.374, 4.269, 22.394], [0.252, 9.52, 22.098], [8.032, 6.013, 21.904], [8.026, 9.514, 21.903], [1.653, 0.731, 20.19], [4.036, 9.517, 23.495], [6.856, 9.495, 18.3], [5.505, 6.018, 22.096], [5.19, 7.768, 23.915], [6.918, 4.266, 20.128], [2.778, 9.518, 21.912], [5.519, 0.726, 18.643], [6.99, 6.575, 18.038], [10.025, 5.641, 15.898], [9.466, 5.529, 17.828], [7.996, 7.766, 23.856], [6.868, 0.758, 20.273], [-0.028, 7.69, 16.482], [1.373, 7.77, 22.396], [1.558, 5.51, 15.518], [2.745, 0.768, 23.866], [2.997, 9.547, 19.822], [1.619, 7.842, 20.236], [4.042, 6.017, 23.492], [4.055, 4.321, 19.627], [6.625, 4.269, 22.389], [9.548, 9.518, 18.17], [10.437, 7.77, 23.919], [5.192, 4.268, 23.917], [2.748, 7.77, 23.868], [1.602, 9.519, 18.268], [9.402, 4.287, 20.108], [9.285, 9.517, 23.487], [2.782, 6.021, 21.911], [0.254, 2.52, 22.098], [5.501, 9.52, 22.099], [7.027, 2.03, 18.066], [9.287, 2.519, 23.488], [8.089, 2.533, 19.749], [0.373, 0.761, 18.529], [5.188, 0.769, 23.919], [3.118, 2.539, 19.706], [7.995, 0.77, 23.852], [10.435, 0.769, 23.916], [8.244, 9.545, 19.807], [8.436, 6.503, 15.101], [7.998, 4.271, 23.865], [4.15, 7.727, 20.134], [6.618, 0.77, 22.387], [8.028, 2.527, 21.904], [5.544, 7.858, 18.702], [0.257, 6.021, 22.103], [10.439, 4.267, 23.918], [4.362, 9.512, 18.213], [1.371, 0.769, 22.394], [9.286, 6.017, 23.49], [6.856, 7.76, 20.287], [4.062, 6.543, 17.833], [6.621, 7.769, 22.386], [1.464, 6.022, 18.357], [3.022, 5.977, 19.777], [10.696, 0.96, 16.448], [9.384, 0.792, 19.932], [2.78, 2.516, 21.912], [8.076, 5.933, 19.692], [5.502, 2.52, 22.098], [0.329, 4.228, 18.786], [4.196, 0.757, 20.179], [4.178, 2.05, 17.991], [1.638, 4.316, 20.308], [1.128, 9.708, 14.62], [9.882, 3.708, 15.543], [6.032, 7.13, 14.083], [3.458, 5.73, 11.998], [8.697, 9.708, 14.74], [8.908, 2.0, 16.21], [2.359, 2.804, 15.708], [2.933, 6.953, 16.075], [8.391, 8.316, 16.438], [4.415, 6.037, 14.88], [6.172, 5.72, 12.513], [1.537, 2.59, 18.372], [5.634, 4.28, 17.241], [9.53, 2.619, 18.171]]}, "run_times": ["melt and quench of 2 cells with the learned potential PET-MAD, 64 runs (160 atoms): 1,852 to 6,949 s each on 4 vCPUs (AMD EPYC, Intel Xeon).", "r²SCAN relaxation, 125 runs (160 atoms): 99 to 931 s each on 16 vCPUs (AMD EPYC, Intel Xeon).", "HSE06 single point, 3 runs (160 atoms): 389 to 431 s each on 16 vCPUs (AMD EPYC)."]}